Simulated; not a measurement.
{"subject": "Segregation of B as an interstitial to the (111) twin boundary of NiSi (MnP type)", "series": ["Guests as interstitials at the (111) twin boundary of NiSi (MnP type), in which the guest changes", "B as an interstitial at the grain boundaries of NiSi (MnP type), in which the boundary changes"], "method": "Plane-wave PAW r²SCAN, at a cutoff of 480 eV, with no spin–orbit coupling, zero-point energy or entropy. The periodic cell has 240 sites and one guest for every 1.14 nm² of the boundary, 10.1 Å from its images. Its size is fixed, and its second boundary, whose atoms are held, is 12.7 Å away. The learned potential PET-MAD proposed forms at the boundary from 66 starts. r²SCAN relaxed 6 of those forms, mostly the likeliest to be lowest. The perfect crystal, in a cell of 96 sites, was searched likewise. Throughout, the perfect crystal included, the guest is an added atom. It may prefer another sort of site, which isn't compared here. A guest beside a vacancy wasn't tried, and a large one may lie lower there. Relaxations ran to 0.015 eV/Å, looser than the program's default, on 4 k-points with a Gaussian smearing of 0.25 eV. Each energy is a single point on 21 k-points, at a smearing of 0.15 eV, with a search for lower electronic states, extrapolated to no smearing. In those the program solves a few k-points and interpolates to the rest, which isn't its default, and the search's trials take a coarser mesh. The other cells' meshes are about as dense. The other methods are such single points on r²SCAN's lowest structures, scaled to their own volume of NiSi: PBEsol (360 eV, lengths × 0.9978) and RPBE (360 eV, lengths × 1.0162). Neighbours are an element's atoms up to 1.25 times as far as its nearest. A segregation energy is a form's energy less that of the guest's lowest form in the perfect crystal, so a negative one means that the boundary binds it. Whether the guest would dissolve or precipitate isn't tested.", "known_errors": "In our tests on 6 cases in conducting compounds, twice the area moved the lowest segregation energy by 0.03 eV on average (3% of the mean size, and at most 0.05 eV), and the change in the work of separation by 0.02 eV on average (2% of the mean size, and at most 0.03 eV). Harder searches on other potentials found a form over 0.05 eV lower, in the bulk or at the boundary, in 1 of 20 random cases, and on the faces in 1 of 20. The wider cells were of NiAl, RuAl and TiN, the searches were in those, ZrN and TaN, and neither had a silicide or an antisite. An added guest in a conducting compound has many forms. ", "lab_check": "Too few measurements could be compared to pass or fail our segregation energies in conducting compounds. Against the only one, a loosely measured free energy in NiAl, r²SCAN bound the guest too strongly, by 438% of the measured size.", "clean_boundary": {"method": "r²SCAN", "crystal": "MnP type", "disorientation_deg": 83.43, "energy_J_m2": 0.748, "excess_volume_A": 0.21, "work_of_separation_J_m2": 3.09, "roomiest_hole_radius_A": 2.15, "roomiest_hole_radius_in_the_bulk_A": 1.93, "repeat_in_coincidence_cells": 1, "found_by": "A search of 1,863 trials on interatomic potentials, ranked by the learned PET-MAD, varied the grains' slide, the boundary's number of atoms and its repeat, at the crystal's composition. r²SCAN relaxed the lowest candidates, and this is the lowest of those that ended soundly, or the simplest that ties with it."}, "in_the_perfect_crystal": [{"form": "interstitial", "r²SCAN": {"nearest_site_of_the_clean_cell_A": 1.93, "guest_to_neighbours_A": {"Si": [2.1, 2.1, 2.13, 2.14], "Ni": [2.1, 2.22, 2.23, 2.27, 2.27, 2.43]}, "guest_Voronoi_volume_A3": 7.9, "largest_move_of_the_host_A": 0.22, "guest_Bader_charge_e": -1.09}}, {"form": "near a site of Ni, whose atom it has pushed into a hole", "r²SCAN": {"site_without_the_guest": {"neighbours": "6 Si at a mean 2.34 Å and 4 Ni at a mean 2.67 Å", "Voronoi_volume_A3": 11.5}, "guest_off_that_site_A": 0.62, "guest_to_neighbours_A": {"Si": [2.02, 2.02, 2.12, 2.15], "Ni": [2.09, 2.13]}, "guest_Voronoi_volume_A3": 9.8, "largest_move_of_the_host_but_for_the_pushed_atom_A": 0.28, "guest_Bader_charge_e": -1.66, "above_the_lowest_eV": 0.09}}], "at_the_boundary": [{"form": "interstitial, on the plane", "such_places_per_nm2": 2.63, "r²SCAN": {"nearest_site_of_the_clean_cell_A": 1.96, "guest_to_neighbours_A": {"Ni": [2.0, 2.0, 2.01, 2.01], "Si": [2.11, 2.11]}, "guest_Voronoi_volume_A3": 9.0, "largest_move_of_the_host_A": 0.1, "guest_Bader_charge_e": -0.72, "segregation_energy_eV": -1.77}}, {"form": "interstitial, on the plane", "such_places_per_nm2": 2.63, "r²SCAN": {"nearest_site_of_the_clean_cell_A": 1.8, "guest_to_neighbours_A": {"Ni": [1.94, 1.94, 2.02], "Si": [2.09, 2.09, 2.37, 2.37]}, "guest_Voronoi_volume_A3": 9.6, "largest_move_of_the_host_A": 0.19, "guest_Bader_charge_e": -0.87, "segregation_energy_eV": -1.11}}, {"form": "interstitial, on the plane", "such_places_per_nm2": 2.63, "r²SCAN": {"nearest_site_of_the_clean_cell_A": 2.09, "guest_to_neighbours_A": {"Ni": [2.13, 2.22, 2.22, 2.23, 2.52, 2.53], "Si": [2.19, 2.19, 2.22, 2.22]}, "guest_Voronoi_volume_A3": 8.8, "largest_move_of_the_host_A": 0.18, "guest_Bader_charge_e": -0.61, "segregation_energy_eV": -0.61}}, {"form": "interstitial, 2.2 Å from the plane", "such_places_per_nm2": 5.25, "r²SCAN": {"nearest_site_of_the_clean_cell_A": 1.92, "guest_to_neighbours_A": {"Si": [2.12, 2.13, 2.18, 2.2], "Ni": [2.13, 2.18, 2.21, 2.22, 2.26, 2.37]}, "guest_Voronoi_volume_A3": 8.0, "largest_move_of_the_host_A": 0.25, "guest_Bader_charge_e": -0.93, "segregation_energy_eV": -0.61}}, {"form": "interstitial, 2.9 Å from the plane", "such_places_per_nm2": 5.25, "r²SCAN": {"nearest_site_of_the_clean_cell_A": 1.88, "guest_to_neighbours_A": {"Ni": [2.08, 2.17, 2.22, 2.26, 2.33, 2.34], "Si": [2.09, 2.1, 2.12, 2.2]}, "guest_Voronoi_volume_A3": 7.9, "largest_move_of_the_host_A": 0.29, "guest_Bader_charge_e": -1.02, "segregation_energy_eV": -0.41}}], "lowest_form": {"segregation_energy_eV": {"r²SCAN": -1.77, "PBEsol": -1.73, "RPBE": -1.56}, "agreement": "The methods agree on the sign. In r²SCAN, PBEsol and RPBE the boundary binds the guest. They span 0.21 eV, or 12% of the largest."}, "cohesion": {"method": "The cell is parted at the weakest cut that was found for the clean boundary (others may be as weak) by 13 Å of vacuum, with a dipole correction, and relaxed. The change in the work of separation is the guest's energy on the faces less that in its lowest form at the boundary (Rice and Wang's measure), so a positive one strengthens it and a negative one embrittles it. This is ideal brittle parting, with no plasticity, and it matters only as far as the guest gathers there. r²SCAN relaxed 5 of the potential's forms on the faces.", "lab_check": "Too few measurements could be compared to pass or fail our changes to cohesion in conducting compounds. r²SCAN had the right sign for 0 of 2 guests that mechanical tests find to strengthen NiAl's boundaries, or for 2 of 2 with the guest left where the cut finds it. No other compound was checked.", "with_the_guest_in_its_lowest_form_on_or_just_under_either_face": {"form": "added, 0.1 Å beneath the outermost plane of a face that ends in Ni", "r²SCAN": {"guest_to_neighbours_A": {"Ni": [1.98, 1.98, 2.15, 2.22], "Si": [1.99, 2.04]}, "largest_move_of_the_host_A": 0.19, "guest_Bader_charge_e": -0.93, "change_in_work_function_eV": 0.14, "segregation_energy_eV": -2.25}, "change_in_work_of_separation_eV_per_guest": {"r²SCAN": -0.48, "PBEsol": -0.35, "RPBE": -0.39}, "at_this_coverage": {"r²SCAN": {"J_m2": -0.07, "percent_of_the_clean_work": -2.2}}, "agreement": "The methods agree on the sign. In r²SCAN, PBEsol and RPBE it lowers the work of separation of the boundary. They span 0.13 eV, or 27% of the largest."}, "with_the_guest_left_where_that_cut_finds_it": {"form": "added, 0.1 Å beyond the outermost plane of a face that ends in Ni", "r²SCAN": {"guest_to_neighbours_A": {"Ni": [1.97, 2.0, 2.05, 2.11], "Si": [2.02]}, "largest_move_of_the_host_A": 0.59, "guest_Bader_charge_e": -0.46, "change_in_work_function_eV": 0.09, "segregation_energy_eV": -0.85}, "change_in_work_of_separation_eV_per_guest": {"r²SCAN": 0.92, "PBEsol": 0.96, "RPBE": 0.83}, "at_this_coverage": {"r²SCAN": {"J_m2": 0.13, "percent_of_the_clean_work": 4.2}}, "agreement": "The methods agree on the sign. In r²SCAN, PBEsol and RPBE it raises the work of this parting, which isn't the easiest. They span 0.13 eV, or 14% of the largest."}}, "structure": {"about": "The lowest form at the boundary, relaxed in r²SCAN, in Å, from the guest outwards. The boundary is normal to z.", "cell": [[10.385, 6.233, 0.0], [-7.94, 6.233, 0.0], [0.0, 0.0, 25.423]], "atoms": "B 0.00 0.00 0.00; Ni 0.72 -0.96 1.59; Ni 0.72 -0.96 -1.59; Ni -0.09 1.54 -1.30; Ni -0.09 1.54 1.30; Si -1.60 -0.25 1.36; Si -1.60 -0.25 -1.36; Si 2.16 0.86 -1.34; Si 2.16 0.86 1.34; Ni 2.86 -0.93 0.00; Si 0.00 -3.17 -1.14; Si 0.00 -3.17 1.14; Ni 1.98 2.75 0.00; Ni -3.28 -0.95 0.00; Ni -1.44 -2.20 -2.54; Ni -1.44 -2.20 2.54; Si -1.83 3.08 -1.13; Si -1.83 3.08 1.13; Si 2.44 -2.52 -1.66; Si 2.44 -2.52 1.66; Ni -2.32 1.53 2.74; Ni -2.32 1.53 -2.74; Si -0.02 1.89 3.51; Si -0.02 1.89 -3.51; Ni 1.70 0.36 3.70; Ni 1.70 0.36 -3.70; Si 0.28 -1.41 -3.86; Si 0.28 -1.41 3.86; Si 0.60 3.73 -1.68; Si 0.60 3.73 1.68; Ni -2.30 -3.48 0.00; Si -4.00 0.83 -1.31; Si -4.00 0.83 1.31; Si -2.18 -0.43 -3.91; Si -2.18 -0.43 3.91; Si -3.67 -2.51 -1.67; Si -3.67 -2.51 1.67; Si 4.57 -0.21 -1.34; Si 4.57 -0.21 1.34; Ni 3.81 1.54 -2.78; Ni 3.81 1.54 2.78; Ni -4.13 2.76 0.00; Ni 2.52 -2.18 -4.00; Ni 2.52 -2.18 4.01; Ni -0.46 0.33 -5.26; Ni -0.46 0.33 5.26; Ni 1.05 5.28 0.00; Si 4.29 3.06 -1.13; Si 4.29 3.06 1.13; Ni -0.48 -4.69 -2.76; Ni -0.48 -4.69 2.76; Si 2.41 2.53 -4.26; Si 2.41 2.53 4.26; Ni 2.82 4.05 -2.49; Ni 2.82 4.05 2.50; Si 3.94 -0.43 -3.90; Si 3.94 -0.44 3.90; Ni 4.66 -2.18 -2.51; Ni 4.66 -2.18 2.51; Ni -5.42 -0.98 1.57; Ni -5.42 -0.98 -1.57; Ni 0.69 4.06 -4.02; Ni 0.69 4.06 4.02; Ni -4.43 0.36 3.69; Ni -4.43 0.36 -3.69; Ni -3.60 -2.18 -4.02; Ni -3.60 -2.18 4.02; Si 1.80 -4.35 -3.51; Si 1.80 -4.35 3.51; Ni -1.44 2.82 -5.00; Ni -1.44 2.82 5.00; Si -1.88 -3.71 -4.27; Si -1.88 -3.71 4.27; Si -2.15 -5.41 1.30; Si -2.15 -5.41 -1.30; Ni 0.39 -3.42 -5.00; Ni 0.39 -3.42 5.00; Si -3.70 2.52 4.25; Si -3.70 2.52 -4.25; Si 1.80 0.63 -5.98; Si 1.80 0.63 5.98; Ni 6.02 1.51 1.30; Ni 6.02 1.52 -1.30; Ni -6.21 1.52 1.30; Ni -6.21 1.52 -1.30; Si -0.35 -1.67 -6.41; Si -0.35 -1.67 6.41; Ni -2.60 -0.90 -6.19; Ni -2.60 -0.90 6.19; Ni 6.80 -0.97 -1.57; Ni 6.80 -0.97 1.57; Si -5.83 -1.42 -3.82; Si -5.83 -1.42 3.82; Si -1.87 1.27 -6.76; Si -1.87 1.27 6.76; Ni 3.50 -0.90 -6.18; Ni 3.50 -0.90 6.18; Si 2.11 -2.67 -6.32; Si 2.11 -2.67 6.32; Si 0.28 3.57 -6.33; Si 6.08 1.89 -3.51; Si 0.28 3.57 6.33; Si 6.08 1.89 3.51; Si -4.31 0.63 -5.97; Si -4.31 0.63 5.97; Ni 4.67 2.82 -5.00; Ni 4.67 2.82 5.00; Ni 2.53 2.80 -6.55; Ni 2.54 2.80 6.55; Si 6.40 -1.42 -3.82; Si 6.40 -1.42 3.82; Ni -1.74 -3.43 6.55; Ni -1.74 -3.44 -6.55; Ni 0.39 1.58 -7.48; Ni 0.39 1.58 7.48; Ni 5.65 0.32 -5.25; Ni 5.65 0.32 5.25; Si -7.64 -0.20 1.33; Si -7.64 -0.20 -1.33; Ni 1.38 -0.92 -7.73; Ni 1.38 -0.92 7.73; Si -4.00 -2.67 -6.33; Si -4.00 -2.67 6.33; Ni -3.58 2.80 -6.54; Ni -3.57 2.80 6.54; Si 4.24 1.27 -6.76; Si 4.24 1.27 6.76; Ni 1.67 5.33 -6.18; Ni 1.67 5.33 6.18; Si -0.03 -4.97 -6.76; Si -0.03 -4.97 6.76; Ni -6.57 0.32 -5.25; Ni -6.57 0.32 5.25; Ni 7.79 0.37 3.68; Ni 7.79 0.37 -3.68; Si 5.76 -1.67 -6.40; Si 5.76 -1.67 6.40; Si -2.48 -0.63 -8.47; Si -2.48 -0.63 8.47; Ni -0.76 -2.16 -8.72; Ni -0.76 -2.16 8.72; Ni -4.73 -0.92 -7.73; Ni -4.73 -0.92 7.73; Si -8.29 -0.43 -3.89; Si -8.29 -0.43 3.90; Si -0.04 0.01 -9.21; Si -0.04 0.01 9.21; Si 3.63 -0.63 -8.47; Si 3.63 -0.63 8.47; Si -6.46 -1.67 -6.40; Si -6.46 -1.67 6.41; Ni -1.75 1.53 -9.04; Ni -1.75 1.53 9.05; Si 2.11 2.33 -8.83; Si 2.11 2.33 8.83; Si 1.48 -2.92 -8.91; Si 1.48 -2.92 8.91; Si -0.36 3.32 -8.91; Si -0.36 3.32 8.91; Ni -5.72 1.57 -7.47; Ni -5.72 1.57 7.48; Si -2.17 -3.90 -8.83; Si -2.17 -3.90 8.83; Si 7.91 0.63 -5.97; Si 7.91 0.63 5.97; Si -4.00 2.33 -8.83; Si -4.00 2.33 8.83; Ni 6.50 1.57 -7.48; Ni 6.50 1.57 7.48; Ni 4.36 1.53 -9.04; Ni 4.36 1.53 9.05; Ni 0.08 -4.70 -9.04; Ni 0.08 -4.70 9.04; Ni 2.24 0.36 -9.96; Ni 2.24 0.36 9.96; Ni 3.52 4.08 -8.71; Ni 3.52 4.08 8.72; Si 1.80 5.60 -8.47; Si 1.80 5.60 8.47; Ni 5.35 -2.16 -8.71; Ni 5.35 -2.16 8.71; Si -4.63 -2.92 -8.91; Si -4.63 -2.92 8.91; Ni -3.87 0.36 -9.96; Ni -3.87 0.36 9.96; Ni 7.48 -0.92 -7.73; Ni 7.48 -0.92 7.73; Ni -2.90 -2.15 -10.23; Ni -2.90 -2.15 10.23; Ni 3.21 -2.15 -10.23; Ni 3.21 -2.15 10.23; Si 6.07 0.01 -9.21; Si 6.07 0.01 9.21; Si -6.15 0.01 -9.21; Si -6.15 0.01 9.21; Ni 1.38 4.08 -10.23; Ni 1.38 4.08 10.23; Si -0.68 -1.82 -11.06; Si -0.68 -1.82 11.06; Ni 0.00 0.39 -11.41; Ni 0.00 0.39 11.41; Ni -0.77 2.88 -11.16; Ni -0.77 2.88 11.16; Si 1.45 2.10 -11.38; Si 1.45 2.10 11.38; Si -2.21 1.08 -11.41; Si -2.21 1.08 11.41; Ni 1.06 -3.36 -11.16; Ni 1.06 -3.36 11.16; Si 1.74 -1.16 -11.58; Si 1.74 -1.16 11.58; Si 3.90 1.08 -11.41; Si 3.90 1.08 11.41; Si -4.37 -1.16 -11.58; Si -2.83 -4.13 -11.38; Si -4.37 -1.16 11.58; Si -2.83 -4.13 11.38; Si 5.43 -1.82 -11.06; Si 5.43 -1.82 11.06; Si -4.66 2.10 -11.38; Si -4.66 2.10 11.38; Si -0.38 -5.15 -11.41; Si -0.38 -5.15 11.41; Si -0.10 5.08 -11.58; Si -0.10 5.08 11.58; Ni 5.34 2.88 -11.16; Ni 5.34 2.88 11.16; Ni -2.07 -0.85 -12.71; Ni -6.10 0.39 -11.41; Ni -6.10 0.39 11.41; Ni 6.11 0.39 -11.41; Ni 6.11 0.39 11.41; Ni 8.34 0.36 -9.96; Ni 8.34 0.36 9.96; Si -6.78 -1.82 -11.06; Si -6.78 -1.82 11.06; Ni -1.14 -3.38 -12.71; Ni -2.97 2.85 -12.71; Ni 4.03 -0.85 -12.71; Ni 3.14 2.85 -12.71; Ni 2.20 5.38 -12.71"}, "run_times": ["relaxations with the learned potential PET-MAD, which propose the guest's sites, 4 runs (96 to 240 atoms): 179 to 480 s each on 16 vCPUs (AMD EPYC).", "r²SCAN relaxation, 4 runs (96 to 97 atoms): 98 to 169 s each on 8 vCPUs (AMD EPYC).", "r²SCAN single point, with a search for lower electronic states, in the DFT code, 3 runs (96 to 97 atoms): 336 to 498 s each on 8 vCPUs (AMD EPYC).", "PBEsol stresses of the perfect crystal, for its lattice, in the DFT code (8 atoms): 54 s on 16 vCPUs (AMD EPYC).", "PBEsol single point, with a search for lower electronic states, in the DFT code, 2 runs (96 to 97 atoms): 165 to 180 s each on 8 vCPUs (AMD EPYC).", "RPBE stresses of the perfect crystal, for its lattice, in the DFT code (8 atoms): 49 s on 16 vCPUs (AMD EPYC).", "RPBE single point, with a search for lower electronic states, in the DFT code, 2 runs (96 to 97 atoms): 156 to 261 s each on 8 vCPUs (AMD EPYC).", "r²SCAN relaxation, 2 runs (240 atoms): 13 to 20 s each on one H200.", "r²SCAN relaxation, 7 runs (240 to 241 atoms): 167 to 645 s each on 16 vCPUs (AMD EPYC, Intel Xeon).", "r²SCAN single point, with a search for lower electronic states, in the DFT code, 4 runs (240 to 241 atoms): 59 to 118 s each on one H100.", "r²SCAN single point, with a search for lower electronic states, in the DFT code, 5 runs (241 atoms): 769 to 1,962 s each on 32 vCPUs (AMD EPYC, Intel Xeon).", "PBEsol single point, with a search for lower electronic states, in the DFT code, 3 runs (241 atoms): 30 to 45 s each on one H100.", "PBEsol single point, with a search for lower electronic states, in the DFT code, 2 runs (240 atoms): 35 to 40 s each on one H200.", "RPBE single point, with a search for lower electronic states, in the DFT code, 3 runs (241 atoms): 35 to 53 s each on one H100.", "RPBE single point, with a search for lower electronic states, in the DFT code, 2 runs (240 atoms): 29 to 43 s each on one H200.", "r²SCAN relaxation, 8 runs (240 to 241 atoms): 18 to 25 s each on one H100.", "r²SCAN single point, with a search for lower electronic states, in the DFT code (240 atoms): 107 s on one H200."]}